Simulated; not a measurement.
{"material": "amorphous Si₇₆Y₂₄ oxynitride with 69% N", "family": "silicate glasses and oxynitrides", "design": {"base": "Si", "second": "Y", "second_percent": 24, "third": null, "third_percent": 0, "fourth": null, "fourth_percent": 0, "nitrogen": 69}, "nominal_atomic_percent": {"N": 40.22, "O": 18.07, "Si": 31.7, "Y": 10.01}, "method": "The learned potential PET-MAD-S 1.6 cooled 6 melts of about 100 atoms (starting temperature 3900 to 4200 K) at 86 to 93 K/ps, with its pressure corrected to DFT's, to 45% of their starting temperature, and then to 300 K in a few ps. r²SCAN+rVV10 then relaxed each glass's atoms and volume at 0 K. Springs kept the hot anions from pairing. So fast a quench leaves more disorder than a real glass has, and the composition may really crystallise or unmix. VASP then calculated the cells in r²SCAN+rVV10 at one k-point, without spin. A cell counts as relaxed if no force is over 0.15 eV/Å. A learned potential proposes how the ions follow a strain or a field, and directions in which it slides are pinned. That can leave one cell's modulus a fifth too high. The moduli are Voigt's averages, an upper bound. Neighbours are counted within 1.32 times the cation's usual distance to its three nearest anions, and their means are over the cations. The mean bond length averages each kind of bond's median. The formation energy is from the elements' crystals and molecules, whose runs had their own cutoff and k-meshes, with no correction. The electrons' responses are plain r²SCAN's. The spectrum is of independent electrons on a finer mesh, with the empty bands raised by HSE06's shift. Tauc's line is fitted where α is 30,000 to 200,000 per cm, and no gap is given where it ends well below the cells' lowest transitions. The index is at 633 nm, from ε∞ in a finite field, with that spectrum's dispersion.", "check_against_measurements": {"summary": "Against measurements on dense films and bulk glasses of oxides and oxynitrides, this method's mean error, and its root-mean-square error in a change, were: density 1% low and 5% (45 cases); Young's modulus 18% low and 21% (29 cases); index 1% high and 3% (34 cases); dielectric constant κ 3% low and 37% (76 cases); Tauc gap 13% low and 23% (31 cases, and 1 with no value). Over amorphous materials of all sorts, they were 1% high and 2% for 50 bond lengths, and 1% high and 13% for 53 coordination numbers. No formation energy or thermal conductivity was compared.", "properties": {"density": {"bar": "met", "least_change_taken_as_resolved": "12%"}, "Young's modulus": {"bar": "missed, with an error in a change of 21% (23% among films), against a bar of 11% and 64% for predicting no change", "least_change_taken_as_resolved": "26%"}, "refractive index": {"bar": "missed, with an error in a change of 4.1% among films, against a bar of 3.5% and 19% for predicting no change", "least_change_taken_as_resolved": "7%"}, "dielectric constant κ": {"bar": "missed, with an error in a change of 37% (45% among films), against a bar of 15% and 90% for predicting no change", "least_change_taken_as_resolved": "45%"}, "Tauc gap": {"bar": "missed, with an error in a change of 23%, against a bar of 9% and 39% for predicting no change", "least_change_taken_as_resolved": "26%"}, "mean bond length": {"bar": "missed, with an error in a change of 2.7% among films, against a bar of 2% and 22% for predicting no change", "least_change_taken_as_resolved": "4%"}, "mean coordination number": {"bar": "missed, with an error in a change of 13% (15% among films), against a bar of 10% and 69% for predicting no change", "least_change_taken_as_resolved": "17%"}}}, "density_g_per_cm3": {"mean": 3.578, "standard_error": 0.039, "cells": 6}, "youngs_modulus_gpa": {"mean": 160.618, "standard_error": 4.94, "cells": 6}, "refractive_index": {"mean": 1.997, "standard_error": 0.014, "cells": 4}, "static_dielectric_constant": {"mean": 10.675, "standard_error": 0.138, "cells": 4}, "tauc_gap_ev": {"mean": 4.345, "standard_error": 0.07, "cells": 4}, "mean_coordination": {"mean": 4.538, "standard_error": 0.033, "cells": 6}, "mean_bond_length_angstrom": {"mean": 1.938, "standard_error": 0.012, "cells": 6}, "formation_energy_ev_per_atom": {"mean": -1.847, "standard_error": 0.006, "cells": 6}, "reuss_lower_bound_on_youngs_modulus_gpa": 151.966, "neighbours": {"N": {"Si": {"number": 2.43, "median_distance_angstrom": 1.73}, "Y": {"number": 1.012, "median_distance_angstrom": 2.442}}, "O": {"Si": {"number": 1.633, "median_distance_angstrom": 1.66}, "Y": {"number": 1.174, "median_distance_angstrom": 2.318}}, "Si": {"N": {"number": 3.079, "median_distance_angstrom": 1.73}, "O": {"number": 0.932, "median_distance_angstrom": 1.66}}, "Y": {"N": {"number": 4.083, "median_distance_angstrom": 2.442}, "O": {"number": 2.133, "median_distance_angstrom": 2.318}}}, "spectrum": {"note": "Near and below the gap it includes the defect states that so fast a quench leaves.", "photon_energy_ev": [3.3, 3.8, 4.3, 4.8, 5.3, 5.8, 6.3, 6.8, 7.3], "epsilon_2": [0.0, 0.012, 0.048, 0.176, 0.565, 1.042, 1.717, 2.318, 2.957]}, "notes_on_the_results": {"remarks": ["HSE06's highest filled and lowest empty levels at Γ, which may be a defect's, lie 3.90, 4.23, 3.64, 3.51 eV apart in the cells. It puts the six levels on each side of the gap 0.93 eV further apart, on average, than r²SCAN does.", "Tauc's line is fitted to the cells' mean r²SCAN spectrum of independent electrons, raised by that much, where α is 30,000 to 200,000 cm⁻¹. α first reaches 10,000 cm⁻¹ at 4.45 eV and 100,000 cm⁻¹ at 5.65 eV.", "The cells' own indices are 1.959, 2.014, 2.020, 1.994, and those cells' mean density is 3.568 g/cm³."]}, "run_times": ["melt and quench on the learned potential PET-MAD-S 1.6 (with VASP's single points, to correct its pressure), 6 runs (98 to 103 atoms): 7,266 to 7,664 s each on 4 vCPUs (AMD EPYC).", "r²SCAN+rVV10 relaxation in VASP, 6 runs (98 to 103 atoms): 281 to 465 s each on 16 vCPUs (AMD EPYC).", "r²SCAN response to a field in VASP, 4 runs (98 to 101 atoms): 688 to 1,427 s each on 16 vCPUs (AMD EPYC, Intel Xeon).", "r²SCAN+rVV10 force constants in VASP, 4 runs (98 to 101 atoms): 373 to 849 s each on 16 vCPUs (AMD EPYC, Intel Xeon).", "r²SCAN+rVV10 elastic constants in VASP, 6 runs (98 to 103 atoms): 628 to 1,081 s each on 16 vCPUs (AMD EPYC, Intel Xeon).", "HSE06 levels in VASP, 4 runs (98 to 101 atoms): 132 to 226 s each on 16 vCPUs (AMD EPYC, Intel Xeon).", "r²SCAN optical spectrum in VASP, 4 runs (98 to 101 atoms): 661 to 890 s each on 16 vCPUs (AMD EPYC)."]}